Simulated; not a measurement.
{"formula": "ZnGaCl4", "space_group": "P-1", "property": "refractive index and optical absorption", "method": {"name": "r²SCAN+rVV10 by independent particles, moved to HSE06's gap, without excitons, local fields, phonons or spin–orbit coupling", "program": "dft", "known_error": "In our tests on 54 crystals with direct gaps over 1.2 eV, it missed the refractive index measured below the gap by 3% on average, while Abbe numbers were about a quarter too high, and absorption near the edge was often only half the measured."}, "notes": ["Local fields would lower the index and the absorption most for light polarised perpendicular to its layers. In our tests on four layered semiconductors, that index less the one within the layers was 0.2 to 0.6 too high, so a large birefringence may be half the real one, and a small one many times too small or of the wrong sign.", "The onsets rest on HSE06's gap, which is too narrow in such halides, and leave out excitons, which lower a real edge and so take back part of that error. In our tests on five, that gap lay from 1.5 eV under the measured edge of absorption to 0.3 above it.", "Coordinates of k are in the reciprocal axes of the conventional cell.", "The remaining notes are on the crystal's structure and ground state.", "The gap of a halide in r²SCAN+rVV10 is typically 25 to 35% too narrow, by our tests."], "values": {"refractive_index_at_long_wavelengths": 1.83, "electronic_permittivity": 3.34, "refractive_index_at_589_nm": 1.87, "refractive_index_at_589_nm_by_polarisation": {"at 12° from b": 1.84, "at 18° from a": 1.85, "perpendicular to the ab plane": 1.92}, "birefringence_at_long_wavelengths": 0.062, "birefringence_at_589_nm": 0.076, "abbe_number": 28, "onset_of_direct_absorption_at_1_per_μm_eV": 4.39, "onset_above_band_gap_eV": 0.14, "onset_of_direct_absorption_at_10_per_μm_eV": 4.99, "direct_absorption_at_589_nm_per_μm": 0, "efficiency_of_an_ideal_solar_cell_0.5_μm_thick_by_direct_absorption_percent": 0.0}, "structure": {"cell": {"a": 6.47, "b": 6.497, "c": 8.778, "alpha": 98.1, "beta": 96.71, "gamma": 120.11}, "sites": [["Zn", "2i", 0.0468, 0.0464, 0.1373], ["Ga", "2i", 0.2606, 0.5904, 0.7811], ["Cl", "2i", 0.0535, 0.3842, 0.3167], ["Cl", "2i", 0.1637, 0.2134, 0.6839], ["Cl", "2i", 0.3471, 0.6829, 0.0328], ["Cl", "2i", 0.4343, 0.1721, 0.3224]], "relaxed_in": "r²SCAN+rVV10", "starting_structure": "a guess, made by putting other elements into another crystal's structure, and relaxing or resizing it with learned potentials"}, "ground_state": {"method": "r²SCAN+rVV10", "program": "dft", "energy_above_hull_meV_per_atom": 80, "magnetic_order": "none"}, "notes_on_the_results": {"notes": ["Every transition is moved up by 0.60 eV, which makes the least direct gap 4.38 eV, as in HSE06. The band gap in HSE06 is 4.24 eV, and without phonons nothing is absorbed between the two.", "The transition across r²SCAN+rVV10's least direct gap, at the zone-boundary point k = (0, 0, 0.5), is allowed: its Kane energy 2|p|²/m is 1.65 eV, as a mean over polarisations.", "Some polarisation reaches 1 per μm at 4.38 eV, and at 4.72 eV all of them do, a spread of 0.34 eV. The first polarisation lies nearly perpendicular to the ab plane and the last at 21° from a, 90° apart.", "Up to 11 eV, the mean ε₂, smoothed by 0.1 eV, has 6 peaks, of which the lowest in energy and the most prominent are 0.82 at 4.9 eV, 2.5 at 5.4 eV, 3.7 at 6.1 eV and 5.2 at 8.7 eV."]}, "run_times": {"this_property": ["HSE06 single point with band energies (12 atoms, 18 k-points, bands at 8 k-points): 15 s on 16 vCPUs (Intel Xeon).", "r²SCAN+rVV10 single point with independent-particle optics (12 atoms, 75 k-points, 110 bands, k·p interpolation between the k-points): 56 s on 16 vCPUs (Intel Xeon).", "r²SCAN+rVV10 single point with independent-particle optics (12 atoms, 75 k-points, 1 k-point for the optics, 29 empty bands): 12 s on 16 vCPUs (Intel Xeon).", "Together these used 22 vCPU-minutes."]}}